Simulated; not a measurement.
{"formula": "SrCo4O8", "space_group": "C2/m", "property": "lattice thermal conductivity", "of": {"temperature_K": 600}, "method": {"name": "the phonons' Boltzmann equation with three-phonon, four-phonon and isotope scattering but none by spins, and wave-like tunnelling between branches, on forces from r²SCAN+U", "program": "The DFT code, phono3py 4.13 and FourPhonon 1.3, with our own scripts for the force constants", "known_error": "In our test of r²SCAN near 300 K on 44 crystals that are bonded in three dimensions, it lay typically 13% above single crystals' measured values and 50% above polycrystals', and one in ten was off by a factor of 2. None of those was a metal or a magnet, or held hydrogen."}, "notes": ["The conductivity is a mean over directions, for the perfect lattice as it is at 0 K, whether or not that survives to this temperature.", "The force constants were fitted to the forces in 108 randomly displaced supercells, with Born charges found by perturbation theory with PBEsol+U, on the crystal as relaxed in that, with a U of 3.32 eV on Co.", "The strongest bonds set the cubic forces' share, which says little of a loosely held atom.", "The carriers' medians are weighted by the heat that each mode carries, and that of the free path needn't be the product of the other two. These medians follow whichever modes still carry the heat, so more scattering can raise them.", "The carriers' speed along a direction is only its part that way, and the figures that name no direction are of the mean.", "Branches are counted from the lowest at each wavevector.", "The phonons' mesh has 630 wavevectors, and a listed mode's share of the heat is that of all its equivalent wavevectors together. The modes nearest Γ also stand for the longer waves that the mesh misses, so their shares, and those of the lowest frequencies, depend on the mesh.", "Tunnelling between branches is in the conductivity, and is left out of the shares of the heat and of the medians.", "The crystal is taken as perfectly ordered, and any mixing of its elements on one kind of site, as in a solid solution, would usually lower the conductivity, and greatly if their masses differ widely.", "An element's sites are numbered in the order in which the structure lists them.", "The heat capacity and the diffusivity too are the vibrations' alone.", "Wavevectors q are in the reciprocal axes of the conventional cell.", "The remaining notes are on the crystal's structure and ground state.", "In our tests on oxides, the gap in r²SCAN with a U missed measured ones by 0.5 eV on average, and was about as often too wide as too narrow.", "r²SCAN+U can choose the wrong magnetic order, or give one to a crystal that really has none.", "With a U, an order of the d orbitals can distort a crystal far more than it really does."], "caution": "Some of these results are doubtful; see the notes after them.", "values": {"conductivity_W_per_m_K": 11, "conductivity_by_axis_W_per_m_K": {"a": 15, "b": 17, "c": 5.4}, "principal_conductivities_W_per_m_K": [2.5, 15, 17], "isotopically_pure_conductivity_W_per_m_K": 11, "conductivity_in_100_nm_grains_W_per_m_K": 9.6, "conductivity_by_axis_within_one_100_nm_grain_W_per_m_K": {"a": 13, "b": 14, "c": 4.2}, "frequency_below_which_heat_is_carried_in_100_nm_grains_cm-1": {"50%": 217, "90%": 369}, "percent_of_heat_by_the_lowest_three_branches_in_100_nm_grains": 22, "lattice_thermal_diffusivity_mm2_per_s": 3.8, "isochoric_heat_capacity_MJ_per_m3_K": 3.04, "heat_carriers": {"median_free_path_nm": 11, "median_speed_km_per_s": 4.2, "median_lifetime_ps": 2.6, "percent_of_heat_capacity_that_carries_half_the_heat": 4.9}, "heat_carriers_along_the_best_direction": {"median_speed_km_per_s": 3.5, "median_lifetime_ps": 2.4, "percent_of_heat_capacity_that_carries_half_the_heat": 3.5}, "heat_carriers_along_the_worst_direction": {"median_speed_km_per_s": 3.2, "median_lifetime_ps": 12, "percent_of_heat_capacity_that_carries_half_the_heat": 0.13}, "frequency_below_which_heat_is_carried_cm-1": {"50%": 180, "90%": 358}, "percent_of_heat_by_frequency_cm-1": {"0 to 50": 11, "50 to 100": 16, "100 to 150": 17, "150 to 200": 9, "200 to 250": 14, "250 to 300": 12, "300 to 350": 10, "350 to 400": 6, "400 to 450": 1, "over 450": 4}, "percent_of_heat_by_branch": {"1": 9, "2": 10, "3": 10, "4": 8, "5": 13, "6": 1, "7 to 39": 49}, "modes_that_carry_the_most_heat": [{"branch": 3, "at": "q = (0, 1/9, 0)", "equivalent_wavevectors": 2, "frequency_cm-1": 51, "speed_km_per_s": 7.1, "lifetime_ps": 20, "percent_of_heat": 1.3}, {"branch": 3, "at": "q = (1/5, 0, −1/7)", "equivalent_wavevectors": 2, "frequency_cm-1": 51, "speed_km_per_s": 6.3, "lifetime_ps": 19, "percent_of_heat": 1.1}, {"branch": 2, "at": "q = (1/5, 0, 0)", "equivalent_wavevectors": 2, "frequency_cm-1": 29, "speed_km_per_s": 4.3, "lifetime_ps": 42, "percent_of_heat": 1.1}, {"branch": 2, "at": "q = (0, 1/9, 0)", "equivalent_wavevectors": 2, "frequency_cm-1": 29, "speed_km_per_s": 4.4, "lifetime_ps": 38, "percent_of_heat": 0.9}, {"branch": 2, "at": "q = (0, 1/9, 1/7)", "equivalent_wavevectors": 4, "frequency_cm-1": 41, "speed_km_per_s": 3.9, "lifetime_ps": 23, "percent_of_heat": 0.8}, {"branch": 2, "at": "q = (1/5, 1/9, −1/7)", "equivalent_wavevectors": 4, "frequency_cm-1": 46, "speed_km_per_s": 4.2, "lifetime_ps": 18, "percent_of_heat": 0.8}, {"branch": 3, "at": "q = (1/5, 0, 0)", "equivalent_wavevectors": 2, "frequency_cm-1": 53, "speed_km_per_s": 6.4, "lifetime_ps": 13, "percent_of_heat": 0.8}, {"branch": 3, "at": "q = (0, 1/9, 1/7)", "equivalent_wavevectors": 4, "frequency_cm-1": 58, "speed_km_per_s": 6.0, "lifetime_ps": 8.7, "percent_of_heat": 0.8}], "heat_capacity_weighted_anharmonic_linewidth_percent_of_frequency": 1.4, "cubic_forces_at_classical_thermal_displacements_percent_of_harmonic": 19, "four_phonon_percent_of_heat_carrying_phonons_scattering": 9, "tunnelling_percent_of_conductivity": 6}, "structure": {"cell": {"a": 9.692, "b": 5.626, "c": 6.654, "beta": 117.9}, "sites": [["Sr", "2a", 0, 0, 0], ["Co", "2c", 0, 0, 0.5], ["Co", "2d", 0, 0.5, 0.5], ["Co", "4f", 0.25, 0.25, 0.5], ["O", "4i", 0.2214, 0, 0.662], ["O", "4i", 0.2776, 0, 0.3325], ["O", "8j", 0.0327, 0.25, 0.3344]], "relaxed_in": "r²SCAN+U (U = 2.3 eV on Co)", "starting_structure": "a calculated one, made by putting other elements into a structure from the Materials Project or the Crystallography Open Database and relaxing it with the learned potential PET-OMat"}, "ground_state": {"method": "r²SCAN+U", "program": "dft", "energy_above_hull_meV_per_atom": 29, "magnetic_order": "antiferromagnetic"}, "notes_on_the_results": {"notes": ["Those differ slightly, which adds to the error of any difference between the runs, and can by itself fail a check.", "The direction of the lowest principal value lies along the normal to a and b.", "The forces are those of the antiferromagnetic state that was calculated, at 0 K. Its spins or orbitals then have less symmetry than the crystal, so the fit averages the force constants over their domains, and misses the harmonic forces by 1.4%. Heat that the spins carry is left out, and so is their scattering of phonons. That scattering would lower the lattice's part, above all where the spins are disordered. In our test at 300 K, MnF₂, MnO and MnTe, and NiO and Fe₂O₃ with a U, came out at 0.7 to 1.4 times their measured conductivities, but Cr₂O₃ at 3.4 times.", "The conductivity would be 10% higher without four-phonon scattering, and 1% lower in the relaxation-time approximation.", "Our own correction for the longest sound waves, which phono3py's mesh samples poorly, gives 5% of the conductivity.", "The grains' walls are taken to scatter every phonon. The conductivity in grains includes 0.66 W/(m K) of tunnelling, which was calculated again with the walls' scattering added to the modes' widths. The values by axis within one grain include tunnelling.", "Tunnelling isn't calculated again for the mean values without four-phonon scattering and with one isotope of each element, but is held at 0.65 W/(m K).", "By the fitted force constants, the lowest optical mode at Γ is 84 cm⁻¹, moving the atoms mostly along a, with 79% of its kinetic energy on Sr and 15% on Co; and the lowest mode of the waves that double the cell, at q = (0, 0, 1/2), is 38 cm⁻¹, moving the atoms mostly along a, with 66% of its kinetic energy on Co (35% on Co3 and 16% on Co1) and 34% on O (16% on O3). Under 40 cm⁻¹ the fit can be off by tens of cm⁻¹, and can hide a weak instability. A mode can be low because its atoms are heavy, so these shares needn't show which atom is held most loosely.", "A separate calculation of its harmonic spectrum, by frozen waves, found no imaginary mode at its own wavevectors.", "The remaining notes are on the crystal's structure and ground state.", "The crystal's relaxation began in space group R-3m with 13 atoms in the primitive cell, and didn't keep that symmetry."]}, "run_times": {"this_property": ["Drawing of randomly displaced supercells: 2 s on 4 vCPUs (AMD EPYC).", "r²SCAN+U single point, 111 runs (spin-polarised): from 24 s (39 atoms, 9 k-points) to 4.8 min (65 atoms, 12 k-points) on 16 vCPUs (AMD EPYC), summing to 2.6 h.", "r²SCAN+U single point (52 atoms, 12 k-points, spin-polarised): 9.4 min on 16 vCPUs (AMD EPYC).", "PBEsol+U single point, 4 runs (13 atoms, spin-polarised): from 8 s (36 k-points, light settings) to 18 s (60 k-points) on 4 vCPUs (AMD EPYC), summing to 49 s.", "PBEsol+U single point, 2 runs (13 atoms, spin-polarised): 16 s (240 k-points) and 20 s (288 k-points) on 16 vCPUs (AMD EPYC).", "PBEsol+U search for the lowest filling of the orbitals, 2 runs (13 atoms, 16 k-points, spin-polarised, light settings): 10 to 52 s each on 4 vCPUs.", "PBEsol+U relaxation (13 atoms, 5×5×5 k-mesh, spin-polarised, 6 steps): 17 s on 16 vCPUs (AMD EPYC).", "PBEsol+U single point with band energies, 2 runs (13 atoms, 240 k-points, spin-polarised): 14 s (bands at 24 k-points) and 37 s (bands at 422 k-points) on 16 vCPUs (AMD EPYC).", "PBEsol+U DFPT permittivity and Born charges with their ground state (13 atoms, 144 k-points, further k-points of its own for the field's response, spin-polarised): 1.8 min on 16 vCPUs (AMD EPYC).", "phono3py and FourPhonon, phonon Boltzmann transport with three-phonon scattering and randomly sampled four-phonon processes, after a fit of force constants to given forces (13 atoms, 630 three-phonon q-points): 7.2 min on 16 vCPUs (Intel Xeon).", "Together these used 47 vCPU-hours."]}}